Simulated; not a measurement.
{"formula": "RaTiTeO6", "space_group": "P-31c", "property": "spin–orbit splittings at the band edges", "method": {"name": "r²SCAN with spin–orbit coupling", "program": "dft", "known_error": "In our tests on 11 semiconductors with no atom heavier than tellurium, r²SCAN's split-off energies were typically 5% under the measured ones (in Carrier and Wei, arXiv:cond-mat/0403409), while its gaps are usually too narrow, and its spin splittings have had only one test against measurement (Sakano et al., arXiv:1205.3005)."}, "notes": ["The bands, and so the gap, were made self-consistent with spin–orbit coupling, with no atom moved.", "The crystal has an inversion, which with time reversal keeps every level twofold, so no band's spins are split.", "The remaining notes are on the crystal's structure and ground state.", "Nearly all the compounds of Ra from which the hull is built are copies of like elements' compounds, so a missing competing phase is likelier than usual.", "The gap in r²SCAN is typically 20 to 30% too narrow, by our tests."], "structure": {"cell": {"a": 5.249, "c": 11.852}, "sites": [["Ra", "2b", 0, 0, 0], ["Ti", "2c", "1/3", "2/3", 0.25], ["Te", "2d", "2/3", "1/3", 0.25], ["O", "12i", 0.0057, 0.3975, 0.6572]], "relaxed_in": "r²SCAN", "starting_structure": "a guess, made by putting other elements into another crystal's structure, with its cell estimated from like compounds, by learned potentials and a fit to DFT's volumes"}, "values": {"r²SCAN_gap_without_the_coupling_eV": 2.87, "r²SCAN_gap_with_the_coupling_eV": 2.82, "valence_top_at": "Γ", "conduction_bottom_at": "Γ", "valence_spin_splitting_meV": 0, "valence_spin_splitting_coefficient_α_eV_Å": 0, "conduction_spin_splitting_meV": 0, "conduction_spin_splitting_coefficient_α_eV_Å": 0}, "ground_state": {"method": "r²SCAN", "program": "dft", "energy_above_hull_meV_per_atom": 0, "magnetic_order": "none"}, "notes_on_the_results": {"notes": ["Without the coupling, neither edge is a threefold level that lies clear of the other bands, so no split-off energy is given."]}, "run_times": {"this_property": ["r²SCAN+SOC single point with band energies (18 atoms, 48 k-points, with a search for the band edges over many further k-points): 2.5 min on 16 vCPUs (Intel Xeon)."]}}